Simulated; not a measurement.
{"formula": "YVRh2Sb2", "space_group": "Pmn2_1", "property": "Bader charges", "method": {"name": "r²SCAN, with Bader's analysis of the density", "program": "our DFT code", "known_error": "In our tests on over 100 crystals, our DFT code's and VASP's mean charges of an element differed by 0.01 e in the median, and by about 0.3 e at most, in perchlorates, where our DFT code's match a calculation with all the electrons."}, "notes": ["Sites are numbered by element in the order of the structure's list, and are given only where an element's atoms differ by 0.05 e or more.", "A Bader charge is not an oxidation state: in a salt it's usually smaller, and in an alloy it also counts how the atoms share the space.", "Our own script averages the atoms' charges, and gives any maximum of the density on a bond between two like atoms of a non-metal or metalloid to those atoms.", "The values leave out spin–orbit coupling."], "caution": "The crystal's structure or ground state is in some doubt; see the notes after the results.", "structure": {"cell": {"a": 4.444, "b": 8.84, "c": 6.272}, "sites": [["Y", "2a", 0, 0.1236, 0], ["V", "2a", 0, 0.6173, 0.0228], ["Rh", "2a", 0, 0.3943, 0.2793], ["Rh", "2a", 0, 0.8377, 0.2289], ["Sb", "2a", 0, 0.1336, 0.4953], ["Sb", "2a", 0, 0.6213, 0.5372]], "relaxed_in": "r²SCAN", "starting_structure": "a calculated one from the Open Quantum Materials Database"}, "values": {"mean_charges_e": {"Y": 1.67, "V": 1.21, "Rh": -1.15, "Sb": -0.29}, "charges_of_unlike_sites_e": {"Rh1": -1.12, "Rh2": -1.18, "Sb1": -0.45, "Sb2": -0.14}, "mean_basin_volumes_Å3": {"Y": 15.2, "V": 11.8, "Rh": 21.8, "Sb": 26.4}}, "ground_state": {"method": "r²SCAN", "program": "our DFT code", "energy_above_hull_meV_per_atom": 0, "magnetic_order": "none"}, "notes_on_the_results": {"notes": ["The remaining notes are on the crystal's structure and ground state.", "In r²SCAN, a gap as narrow as this crystal's is often half the real one, or less."]}, "run_times": {"this_property": ["Our DFT code, r²SCAN single point with Bader charges (12 atoms, 144 k-points): 57 s on 4 vCPUs (Intel Xeon)."]}}